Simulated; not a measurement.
{"formula": "BiBr2Cl", "space_group": "C2/m", "property": "Bader charges", "method": {"name": "r²SCAN+rVV10, with Bader's analysis of the density", "program": "our DFT code", "known_error": "In our tests on over 100 crystals, our DFT code's and VASP's mean charges of an element differed by 0.01 e in the median, and by about 0.3 e at most, in perchlorates, where our DFT code's match a calculation with all the electrons."}, "notes": ["A Bader charge is not an oxidation state: in a salt it's usually smaller, and in an alloy it also counts how the atoms share the space.", "Our own script averages the atoms' charges, and gives any maximum of the density on a bond between two like atoms of a non-metal or metalloid to those atoms.", "The values leave out spin–orbit coupling.", "The remaining notes are on the crystal's structure and ground state.", "Without spin–orbit coupling, the gap in r²SCAN+rVV10 of a compound of Pb, Bi or Po can be far wider than the real one, as it is in PbTe and Bi₂Te₃.", "With spin–orbit coupling a gap in r²SCAN+rVV10 is usually too narrow, so it needn't be nearer the real one than the gap without."], "caution": "The crystal's structure or ground state is in some doubt; see the notes after the results.", "values": {"mean_charges_e": {"Bi": 1.59, "Br": -0.5, "Cl": -0.59}, "mean_basin_volumes_Å3": {"Bi": 21.3, "Br": 39.0, "Cl": 34.5}}, "structure": {"cell": {"a": 7.15, "b": 12.079, "c": 6.732, "beta": 110.19}, "sites": [["Bi", "4g", 0, 0.1661, 0], ["Br", "8j", 0.2465, 0.1671, 0.7414], ["Cl", "4i", 0.2235, 0, 0.2469]], "relaxed_in": "r²SCAN+rVV10", "starting_structure": "a calculated one, made by putting other elements into a structure from the Materials Project or the Crystallography Open Database and relaxing it with the learned potential PET-OMat"}, "ground_state": {"method": "r²SCAN+rVV10", "program": "our DFT code", "energy_above_hull_meV_per_atom": 13, "magnetic_order": "none"}, "notes_on_the_results": {"notes": ["The remaining notes are on the crystal's structure and ground state.", "Learned potentials relaxed some other structures of this formula and put them higher, and DFT didn't calculate them, so one may still be lower."]}, "run_times": {"this_property": ["Our DFT code, r²SCAN+rVV10 single point with Bader charges (8 atoms, 135 k-points): 14 s on 4 vCPUs (AMD EPYC)."]}}